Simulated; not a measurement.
{"series": "Ions by the loss of X from SiIX2, in the gas", "what_changes": "the ligand X", "about": "These values are gathered from the members' own records, and the series may have further members that aren't given here. A pair of members is compared in the methods that have both. The methods disagree on it if two put it in opposite orders, each by more than any stated margin, and it's otherwise too close to tell if one is within that margin. Signs are counted likewise. A percentage is null where the mean size is within the margin. Agreement between methods doesn't show that they're right.", "quantities": [{"quantity": "the threshold at 0 K of dissociative attachment, with the electron on what is lost, in eV", "methods_and_checks": ["A threshold is the least energy that an electron has to bring for the parts at rest, with no barrier or resonance calculated, and a negative one means that the step gives out energy. Single points in PySCF, in a triple-zeta basis with diffuse functions (quadruple zeta for CCSD(T)), on ωB97X-D3(BJ) structures, with a shared spin–orbit shift and, unless the value is vertical, zero-point energy. A member may never have been made. Each ion has the lowest form that any start reached. Other isomers weren't searched for, and may lie lower. Thresholds of attachment aren't checked against measurements."], "members": [{"member": "e⁻ + SiH2I → SiHI + H⁻ (X = H)", "ωB97M-V": 1.63, "PBE0-D3(BJ)": 1.98, "r²SCAN-D4": 2.04, "B2GP-PLYP-D3(BJ)": 1.99, "CCSD(T)": 1.77}, {"member": "e⁻ + SiMe2I → SiMeI + CH3⁻ (X = Me)", "ωB97M-V": 2.26, "PBE0-D3(BJ)": 2.62, "r²SCAN-D4": 2.63, "B2GP-PLYP-D3(BJ)": 2.46, "CCSD(T)": 2.31}, {"member": "e⁻ + SiF2I → SiFI + F⁻ (X = F)", "ωB97M-V": 1.17, "PBE0-D3(BJ)": 1.44, "r²SCAN-D4": 1.62, "B2GP-PLYP-D3(BJ)": 1.32, "CCSD(T)": 1.32}, {"member": "e⁻ + SiCl2I → SiClI + Cl⁻ (X = Cl)", "ωB97M-V": -0.78, "PBE0-D3(BJ)": -0.47, "r²SCAN-D4": -0.4, "B2GP-PLYP-D3(BJ)": -0.6, "CCSD(T)": -0.68}, {"member": "e⁻ + SiBr2I → SiBrI + Br⁻ (X = Br)", "ωB97M-V": -1.17, "PBE0-D3(BJ)": -0.85, "r²SCAN-D4": -0.8, "B2GP-PLYP-D3(BJ)": -0.97, "CCSD(T)": -1.1}, {"member": "e⁻ + SiI(NMe2)2 → SiI(NMe2) + NMe2⁻ (X = NMe2, dimethylamido)", "ωB97M-V": 1.44, "PBE0-D3(BJ)": 1.66, "r²SCAN-D4": 1.64, "B2GP-PLYP-D3(BJ)": 1.59, "CCSD(T)": 1.52}, {"member": "e⁻ + SiI(OMe)2 → SiI(OMe) + OCH3⁻ (X = OMe, methoxo)", "ωB97M-V": 1.29, "PBE0-D3(BJ)": 1.51, "r²SCAN-D4": 1.6, "B2GP-PLYP-D3(BJ)": 1.48, "CCSD(T)": 1.42}], "agreement": {"margin": 0.05, "all methods": {"on_each_member's_sign": {"agree": 7, "disagree": 0}, "on_each_pair's_order": {"agree": 18, "disagree": 0, "too_close_to_tell": 3}}, "PBE0-D3(BJ) against ωB97M-V": {"on_each_member's_sign": {"agree": 7, "disagree": 0}, "on_each_pair's_order": {"agree": 21, "disagree": 0}, "mean_difference": 0.293, "mean_absolute_difference_as_percent_of_the_mean_size": 21.0, "mean_absolute_difference_in_changes_between_members_as_percent_of_their_mean_size": 4.7}, "r²SCAN-D4 against ωB97M-V": {"on_each_member's_sign": {"agree": 7, "disagree": 0}, "on_each_pair's_order": {"agree": 18, "disagree": 0, "too_close_to_tell": 3}, "mean_difference": 0.356, "mean_absolute_difference_as_percent_of_the_mean_size": 25.6, "mean_absolute_difference_in_changes_between_members_as_percent_of_their_mean_size": 6.2}, "B2GP-PLYP-D3(BJ) against ωB97M-V": {"on_each_member's_sign": {"agree": 7, "disagree": 0}, "on_each_pair's_order": {"agree": 21, "disagree": 0}, "mean_difference": 0.204, "mean_absolute_difference_as_percent_of_the_mean_size": 14.7, "mean_absolute_difference_in_changes_between_members_as_percent_of_their_mean_size": 4.9}, "CCSD(T) against ωB97M-V": {"on_each_member's_sign": {"agree": 7, "disagree": 0}, "on_each_pair's_order": {"agree": 21, "disagree": 0}, "mean_difference": 0.103, "mean_absolute_difference_as_percent_of_the_mean_size": 7.4, "mean_absolute_difference_in_changes_between_members_as_percent_of_their_mean_size": 3.2}}}, {"quantity": "the threshold at 0 K of dissociative ionisation, in eV", "methods_and_checks": ["A threshold is the least energy that an electron has to bring for the parts at rest, with no barrier or resonance calculated, and a negative one means that the step gives out energy. Single points in PySCF, in a triple-zeta basis with diffuse functions (quadruple zeta for CCSD(T)), on ωB97X-D3(BJ) structures, with a shared spin–orbit shift and, unless the value is vertical, zero-point energy. A member may never have been made. Each ion has the lowest form that any start reached. Other isomers weren't searched for, and may lie lower. The check that follows covers only the members that are marked as within it. On 16 measured thresholds of dissociative ionisation (of halomethanes, three hydrides and three carbonyls), ωB97M-V is off by a mean of 0.25 eV (2.1%), which passes the limit of 3% that was set beforehand, as do its trends."], "members": [{"member": "e⁻ + SiH2I → SiHI⁺ + H + 2 e⁻ (X = H)", "ωB97M-V": 11.19, "PBE0-D3(BJ)": 11.21, "r²SCAN-D4": 11.26, "B2GP-PLYP-D3(BJ)": 11.14, "CCSD(T)": 11.26}, {"member": "e⁻ + SiMe2I → SiMeI⁺ + CH3 + 2 e⁻ (X = Me)", "ωB97M-V": 10.62, "PBE0-D3(BJ)": 10.66, "r²SCAN-D4": 10.51, "B2GP-PLYP-D3(BJ)": 10.57, "CCSD(T)": 10.67}, {"member": "e⁻ + SiF2I → SiFI⁺ + F + 2 e⁻ (X = F)", "ωB97M-V": 13.98, "PBE0-D3(BJ)": 13.98, "r²SCAN-D4": 14.11, "B2GP-PLYP-D3(BJ)": 14.01, "CCSD(T)": 14.09}, {"member": "e⁻ + SiCl2I → SiClI⁺ + Cl + 2 e⁻ (X = Cl)", "ωB97M-V": 11.93, "PBE0-D3(BJ)": 12.01, "r²SCAN-D4": 12.02, "B2GP-PLYP-D3(BJ)": 11.89, "CCSD(T)": 11.93}, {"member": "e⁻ + SiBr2I → SiBrI⁺ + Br + 2 e⁻ (X = Br)", "ωB97M-V": 11.05, "PBE0-D3(BJ)": 11.23, "r²SCAN-D4": 11.23, "B2GP-PLYP-D3(BJ)": 11.1, "CCSD(T)": 11.1}, {"member": "e⁻ + SiI(NMe2)2 → SiI(NMe2)⁺ + NMe2 + 2 e⁻ (X = NMe2, dimethylamido)", "ωB97M-V": 10.2, "PBE0-D3(BJ)": 10.15, "r²SCAN-D4": 10.02, "B2GP-PLYP-D3(BJ)": 10.17, "CCSD(T)": 10.27}, {"member": "e⁻ + SiI(OMe)2 → SiI(OMe)⁺ + OCH3 + 2 e⁻ (X = OMe, methoxo)", "ωB97M-V": 11.49, "PBE0-D3(BJ)": 11.45, "r²SCAN-D4": 11.43, "B2GP-PLYP-D3(BJ)": 11.55, "CCSD(T)": 11.65}], "agreement": {"margin": 0.05, "all methods": {"on_each_member's_sign": {"agree": 7, "disagree": 0}, "on_each_pair's_order": {"agree": 20, "disagree": 0, "too_close_to_tell": 1}}, "PBE0-D3(BJ) against ωB97M-V": {"on_each_member's_sign": {"agree": 7, "disagree": 0}, "on_each_pair's_order": {"agree": 20, "disagree": 0, "too_close_to_tell": 1}, "mean_difference": 0.0329, "mean_absolute_difference_as_percent_of_the_mean_size": 0.5, "mean_absolute_difference_in_changes_between_members_as_percent_of_their_mean_size": 6.7}, "r²SCAN-D4 against ωB97M-V": {"on_each_member's_sign": {"agree": 7, "disagree": 0}, "on_each_pair's_order": {"agree": 20, "disagree": 0, "too_close_to_tell": 1}, "mean_difference": 0.0171, "mean_absolute_difference_as_percent_of_the_mean_size": 1.0, "mean_absolute_difference_in_changes_between_members_as_percent_of_their_mean_size": 11.9}, "B2GP-PLYP-D3(BJ) against ωB97M-V": {"on_each_member's_sign": {"agree": 7, "disagree": 0}, "on_each_pair's_order": {"agree": 20, "disagree": 0, "too_close_to_tell": 1}, "mean_difference": -0.00429, "mean_absolute_difference_as_percent_of_the_mean_size": 0.4, "mean_absolute_difference_in_changes_between_members_as_percent_of_their_mean_size": 4.2}, "CCSD(T) against ωB97M-V": {"on_each_member's_sign": {"agree": 7, "disagree": 0}, "on_each_pair's_order": {"agree": 21, "disagree": 0}, "mean_difference": 0.0729, "mean_absolute_difference_as_percent_of_the_mean_size": 0.6, "mean_absolute_difference_in_changes_between_members_as_percent_of_their_mean_size": 4.3}}}, {"quantity": "the threshold at 0 K of dissociative attachment, with the electron on what remains, in eV", "methods_and_checks": ["A threshold is the least energy that an electron has to bring for the parts at rest, with no barrier or resonance calculated, and a negative one means that the step gives out energy. Single points in PySCF, in a triple-zeta basis with diffuse functions (quadruple zeta for CCSD(T)), on ωB97X-D3(BJ) structures, with a shared spin–orbit shift and, unless the value is vertical, zero-point energy. A member may never have been made. Each ion has the lowest form that any start reached. Other isomers weren't searched for, and may lie lower. Thresholds of attachment aren't checked against measurements."], "members": [{"member": "e⁻ + SiH2I → SiHI⁻ + H (X = H)", "ωB97M-V": 0.99, "PBE0-D3(BJ)": 0.97, "r²SCAN-D4": 1.04, "B2GP-PLYP-D3(BJ)": 1.05, "CCSD(T)": 1.01}, {"member": "e⁻ + SiMe2I → SiMeI⁻ + CH3 (X = Me)", "ωB97M-V": 1.22, "PBE0-D3(BJ)": 1.26, "r²SCAN-D4": 1.14, "B2GP-PLYP-D3(BJ)": 1.25, "CCSD(T)": 1.17}, {"member": "e⁻ + SiF2I → SiFI⁻ + F (X = F)", "ωB97M-V": 3.43, "PBE0-D3(BJ)": 3.38, "r²SCAN-D4": 3.58, "B2GP-PLYP-D3(BJ)": 3.54, "CCSD(T)": 3.51}, {"member": "e⁻ + SiCl2I → SiClI⁻ + Cl (X = Cl)", "ωB97M-V": 1.38, "PBE0-D3(BJ)": 1.44, "r²SCAN-D4": 1.52, "B2GP-PLYP-D3(BJ)": 1.42, "CCSD(T)": 1.33}, {"member": "e⁻ + SiBr2I → SiBrI⁻ + Br (X = Br)", "ωB97M-V": 0.52, "PBE0-D3(BJ)": 0.7, "r²SCAN-D4": 0.77, "B2GP-PLYP-D3(BJ)": 0.67, "CCSD(T)": 0.53}, {"member": "e⁻ + SiI(NMe2)2 → SiI(NMe2)⁻ + NMe2 (X = NMe2, dimethylamido)", "ωB97M-V": 1.29, "PBE0-D3(BJ)": 1.29, "r²SCAN-D4": 1.22, "B2GP-PLYP-D3(BJ)": 1.42, "CCSD(T)": 1.35}, {"member": "e⁻ + SiI(OMe)2 → SiI(OMe)⁻ + OCH3 (X = OMe, methoxo)", "ωB97M-V": 2.02, "PBE0-D3(BJ)": 1.96, "r²SCAN-D4": 2.02, "B2GP-PLYP-D3(BJ)": 2.2, "CCSD(T)": 2.14}], "agreement": {"margin": 0.05, "all methods": {"on_each_member's_sign": {"agree": 7, "disagree": 0}, "on_each_pair's_order": {"agree": 19, "disagree": 0, "too_close_to_tell": 2}}, "PBE0-D3(BJ) against ωB97M-V": {"on_each_member's_sign": {"agree": 7, "disagree": 0}, "on_each_pair's_order": {"agree": 20, "disagree": 0, "too_close_to_tell": 1}, "mean_difference": 0.0214, "mean_absolute_difference_as_percent_of_the_mean_size": 3.8, "mean_absolute_difference_in_changes_between_members_as_percent_of_their_mean_size": 9.1}, "r²SCAN-D4 against ωB97M-V": {"on_each_member's_sign": {"agree": 7, "disagree": 0}, "on_each_pair's_order": {"agree": 21, "disagree": 0}, "mean_difference": 0.0629, "mean_absolute_difference_as_percent_of_the_mean_size": 6.8, "mean_absolute_difference_in_changes_between_members_as_percent_of_their_mean_size": 14.3}, "B2GP-PLYP-D3(BJ) against ωB97M-V": {"on_each_member's_sign": {"agree": 7, "disagree": 0}, "on_each_pair's_order": {"agree": 20, "disagree": 0, "too_close_to_tell": 1}, "mean_difference": 0.1, "mean_absolute_difference_as_percent_of_the_mean_size": 6.5, "mean_absolute_difference_in_changes_between_members_as_percent_of_their_mean_size": 6.8}, "CCSD(T) against ωB97M-V": {"on_each_member's_sign": {"agree": 7, "disagree": 0}, "on_each_pair's_order": {"agree": 20, "disagree": 0, "too_close_to_tell": 1}, "mean_difference": 0.0271, "mean_absolute_difference_as_percent_of_the_mean_size": 3.6, "mean_absolute_difference_in_changes_between_members_as_percent_of_their_mean_size": 7.5}}}]}